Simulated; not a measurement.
{"formula": "Sc2AuGa", "space_group": "P4/mmm", "property": "orbital make-up of the electronic states", "method": {"name": "r²SCAN, with Löwdin's projections of the states", "program": "our DFT code", "known_error": "In our tests on 61 crystals, our DFT code and VASP agreed within 0.05 eV on a centre and 1 point on a share nine times in ten, but another choice of orbitals often changes a share by 10 to 60% of itself, and typically moves a centre by 0.1 eV, or by 0.3 for an early metal's d and 0.7 for a metal's p."}, "notes": ["Our DFT code projects the states on free atoms' orbitals, made orthogonal by Löwdin's method, and our own script averages over energy, so counts and shares are approximate.", "A shell's centre is the mean energy of the middle 80% of its filled states, over all its element's atoms, and its marks are the means around their 10% and 90% points. Its count includes its share of the bonds, so a formally empty shell has one too.", "Energies are from the Fermi level, and states are counted down to −12 eV, or −17 for Sc 3d, Ga 4s and Ga 4p. A shell may have gaps between its marks, so its centre is a mean and needn't be a level. Weight in a distant band can pull a mark far out, and the centre too.", "Densities of states are of both spins, and are converged to about 5%, except beside narrow peaks and in dips. Those at the Fermi level are averaged over about 0.1 eV, so beside a steep edge they take in its tail.", "The rest of the states lies in shells that aren't named, such as most elements' outer s, or in no orbital, as between the atoms. Most metals' empty p shells aren't projected on, so their neighbours' counts and shares take in part of that weight.", "The d shell of Sc is wide enough to take in part of the neighbours' states, so its weight in the filled states and at the Fermi level can be too high.", "These states are calculated without spin–orbit coupling, which would split Au 5d."], "structure": {"cell": {"a": 4.755, "c": 3.393}, "sites": [["Sc", "2e", 0, 0.5, 0.5], ["Au", "1a", 0, 0, 0], ["Ga", "1c", 0.5, 0.5, 0]], "relaxed_in": "r²SCAN", "starting_structure": "a calculated one from the Alexandria database"}, "values": {"filled_shells": {"Sc 3d": {"electrons_per_atom": 1.8, "centre_eV": -2.31, "lower_mark_eV": -5.9, "upper_mark_eV": -0.3}, "Au 5d": {"electrons_per_atom": 9.6, "centre_eV": -5.29, "lower_mark_eV": -5.9, "upper_mark_eV": -4.3}, "Ga 4s": {"electrons_per_atom": 1.3, "centre_eV": -6.63, "lower_mark_eV": -8.3, "upper_mark_eV": -3.1}, "Ga 4p": {"electrons_per_atom": 2.7, "centre_eV": -2.55, "lower_mark_eV": -5.9, "upper_mark_eV": -0.7}}, "states_at_the_fermi_level_per_eV_per_atom": 0.66, "mean_states_per_eV_per_atom_in_ranges_from_the_fermi_level": {"−1.5 to 0 eV": 0.51, "−0.3 to 0 eV": 0.54, "0 to 0.3 eV": 0.96, "0 to 1.5 eV": 1.11}, "shares_at_the_fermi_level_percent": {"Sc 3d": 64, "Ga 4p": 17, "Au 5d": 7, "Ga 4s": 1, "the rest": 10}, "states_at_the_fermi_level_per_eV_per_atom_of_its_element": {"Sc 3d": 0.85, "Au 5d": 0.18, "Ga 4s": 0.032, "Ga 4p": 0.46}}, "ground_state": {"method": "r²SCAN", "program": "our DFT code", "energy_above_hull_meV_per_atom": 28, "magnetic_order": "none"}, "notes_on_the_results": {"notes": ["Within 1.5 eV of the Fermi level the density of states, per eV and atom and averaged over about 0.1 eV, is highest (1.69) at +0.90 eV. Within 1.5 eV of the Fermi level it is lowest (0.39) at −0.40 eV."]}, "run_times": {"this_property": ["Our DFT code, r²SCAN single point with density of states (4 atoms, 704 k-points, 3,724-point k-mesh for the density of states): 18 s on 4 vCPUs (AMD EPYC)."]}}